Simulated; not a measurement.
{"formula": "Ba14Rh3Au6", "space_group": "Cm", "property": "relaxed structure and formation energy", "method": {"name": "r²SCAN", "program": "dft", "known_error": "On alloys and other crystals with few anions or none in our tests, it missed measured formation enthalpies by 0.05 eV per atom and volumes by 1.5% on average. Its competing phases and elements may have used any of our builds. Put on one zero, their energies agreed within 0.13 meV per atom in nine of ten, but about one magnetic run in fifty ended in another state."}, "notes": ["The values with spin–orbit coupling rest on a further run, with no atom moved. All the others leave it out.", "The hull is built from a list of measured and predicted phases of these elements, in the same method. Most of those were relaxed by a learned potential and then loosely by DFT, which in a few left the potential's cell as it was.", "In our tests the cohesive energies of 22 transition metals missed by 0.4 eV per atom on average, and a compound carries its elements' errors in proportion.", "The states at the Fermi level are averaged over about 0.1 eV.", "A label such as Ba1 counts that element's sites, in the structure's order.", "The formation energy is relative to bcc Ba, fcc Rh and fcc Au.", "Our list of phases has no other structure of this formula, so none was compared."], "values": {"formation_energy_eV_per_atom": -0.497, "energy_above_hull_meV_per_atom": 26, "cohesive_energy_eV_per_atom": 3.34, "band_gap_eV": 0.0, "states_at_fermi_level_per_eV_per_atom": 0.62, "unenhanced_sommerfeld_coefficient_mJ_per_K2_per_mol_of_atoms": 1.47, "density_g_per_cm3": 6.39, "volume_Å3_per_atom": 38.59, "magnetic_order": "none", "formation_energy_with_spin_orbit_eV_per_atom": -0.491, "band_gap_with_spin_orbit_eV": 0.0, "states_at_fermi_level_with_spin_orbit_per_eV_per_atom": 0.63, "dimensions_of_bonding": 3, "is_polar": true, "nearest_neighbours_Å": {"Ba–Rh": 2.85, "Ba–Au": 3.17}, "neighbours": {"Ba1": "1 Rh at 2.87 Å, 4 Au (2 at 3.36 and 2 at 4.08 Å) and 5 Ba at 4.01 to 4.17 Å [1 more Rh at 3.91 Å]", "Ba2": "1 Rh at 2.89 Å and 4 Au (2 at 3.35 and 2 at 3.94 Å)", "Ba3, Ba4 and Ba6": "1 Rh at 2.85 to 2.98 Å and 3 Au at 3.17 to 3.49 Å", "Ba5": "1 Rh at 3.02 Å and 3 Au (2 at 3.30 and 1 at 3.67 Å)", "Ba7": "2 Rh at 3.10 and 4.00 Å and 3 Au (1 at 3.33, 1 at 3.34 and 1 at 3.44 Å)", "Ba8": "1 Rh at 2.89 Å, 3 Au (1 at 3.40, 1 at 3.46 and 1 at 4.10 Å) and 1 Ba at 4.00 Å", "Ba9": "1 Rh at 2.90 Å and 2 Au at 3.41 and 3.45 Å", "Ba10": "2 Rh at 3.12 and 3.92 Å and 3 Au (1 at 3.33, 1 at 3.38 and 1 at 3.40 Å)", "Rh1 and Rh3": "7 Ba (4 at 2.85 to 2.90 and 3 at 3.91 to 4.03 Å)", "Rh2": "6 Ba at 2.98 to 3.12 Å [octahedron, angles 86 to 93°]", "Au1": "6 Ba at 3.18 to 3.49 Å", "Au2": "8 Ba at 3.17 to 4.10 Å", "Au3": "7 Ba (6 at 3.24 to 3.40 and 1 at 4.08 Å) and 1 Rh at 3.90 Å", "Au4": "7 Ba (6 at 3.27 to 3.44 and 1 at 3.94 Å)"}, "lowest_mixture_of_other_formulas": [{"formula": "Ba5RhAu2", "space_group": "Pbam", "share_of_atoms": 0.87, "formation_energy_eV_per_atom": -0.512, "structure_is_by_analogy": true}, {"formula": "BaAu", "space_group": "Pnma", "share_of_atoms": 0.087, "formation_energy_eV_per_atom": -0.789, "structure_is_from": "the Materials Project"}, {"formula": "BaRh", "space_group": "R-3m", "share_of_atoms": 0.043, "formation_energy_eV_per_atom": -0.223, "structure_is_from": "Alexandria"}], "energy_above_that_mixture_meV_per_atom": 26}, "structure": {"cell": {"a": 19.941, "b": 11.322, "c": 7.864, "beta": 90.47}, "sites": [["Ba", "2a", 0, 0, 0], ["Ba", "2a", 0.056, 0, 0.4906], ["Ba", "2a", 0.2007, 0, 0.9068], ["Ba", "2a", 0.4115, 0, 0.1158], ["Ba", "2a", 0.6475, 0, 0.6467], ["Ba", "2a", 0.8537, 0, 0.4181], ["Ba", "4b", 0.092, 0.3127, 0.1199], ["Ba", "4b", 0.2457, 0.1767, 0.4389], ["Ba", "4b", 0.3103, 0.3233, 0.9497], ["Ba", "4b", 0.463, 0.1921, 0.6483], ["Rh", "2a", 0.168, 0, 0.2607], ["Rh", "2a", 0.5281, 0, 0.8811], ["Rh", "2a", 0.8875, 0, 0.7703], ["Au", "2a", 0.3393, 0, 0.7106], ["Au", "2a", 0.716, 0, 0.2143], ["Au", "4b", 0.1217, 0.2173, 0.7276], ["Au", "4b", 0.4359, 0.2828, 0.2413]], "relaxed_in": "r²SCAN", "before_relaxation": {"source": "a calculated one from the Alexandria database", "space_group": "Cm", "cell": {"a": 20.159, "b": 11.444, "c": 7.921, "beta": 90.53}, "sites": [["Ba", "2a", 0, 0, 0], ["Ba", "2a", 0.0469, 0, 0.4921], ["Ba", "2a", 0.1985, 0, 0.8913], ["Ba", "2a", 0.4057, 0, 0.105], ["Ba", "2a", 0.6429, 0, 0.6339], ["Ba", "2a", 0.8468, 0, 0.4], ["Ba", "4b", 0.0875, 0.3105, 0.1091], ["Ba", "4b", 0.2402, 0.1765, 0.422], ["Ba", "4b", 0.307, 0.3238, 0.9303], ["Ba", "4b", 0.4587, 0.1942, 0.6362], ["Rh", "2a", 0.154, 0, 0.2401], ["Rh", "2a", 0.5234, 0, 0.8685], ["Rh", "2a", 0.8929, 0, 0.747], ["Au", "2a", 0.3362, 0, 0.6887], ["Au", "2a", 0.7104, 0, 0.187], ["Au", "4b", 0.1187, 0.2185, 0.7149], ["Au", "4b", 0.4301, 0.2814, 0.2278]]}}, "notes_on_the_results": {"notes": ["DFT reaches this structure both by itself and after a learned potential has taken the relaxation's first steps. No distortion of lower symmetry was looked for, except any that an order of spins or orbitals brings, so the crystal may be unstable against one.", "No lower state came from starting with parallel spins."]}, "run_times": {"relaxation_and_ground_state": ["The learned potential PET-MAD, first guess at the structure, which DFT may not use (23 atoms): 18 s on 4 vCPUs (AMD EPYC).", "r²SCAN single point, 5 runs (23 atoms): from 23 s (48 k-points, light settings) to 1.9 min (48 k-points, spin-polarised, light settings) on 16 vCPUs (Intel Xeon), summing to 5.1 min.", "r²SCAN relaxation, 3 runs (23 atoms): from 52 s (24 k-points, 5 steps) to 3.6 min (48 k-points, 7 steps) on 16 vCPUs (Intel Xeon), summing to 6.5 min.", "r²SCAN single point with band energies (23 atoms, 48 k-points, bands at 93 k-points): 3.1 min on 16 vCPUs (Intel Xeon).", "r²SCAN single point with density of states (23 atoms, 30 k-points, 240-point k-mesh for the density of states): 75 s on 16 vCPUs (Intel Xeon).", "r²SCAN+SOC single point with density of states (23 atoms, 30 k-points, 240-point k-mesh for the density of states): 7.7 min on 16 vCPUs (Intel Xeon).", "Together these used 6.3 vCPU-hours."]}}